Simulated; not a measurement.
{"formula": "LaIn3", "space_group": "Pm-3m", "property": "relaxed structure and ground state", "method": {"name": "vdW-DF-cx", "program": "VASP 6.6.1", "in_general": "The crystal is relaxed with density functional theory in VASP, a plane-wave PAW code, using vdW-DF-cx, a nonlocal van der Waals functional, with spin. DFT starts from a learned potential's guess (PET-MAD or PET-OMat) where that lies near the starting structure, and from the starting structure too where the guess goes far. A few collinear magnetic orders are tried wherever a moment survives, and the relaxation keeps the starting symmetry unless such an order lowers it. All this is at 0 K, for perfectly ordered crystals, without zero-point energy, spin–orbit coupling or a Hubbard U. VASP gives the energies, forces and stresses, and our own optimiser moves the atoms and the cell, with the stress corrected for the finite cutoff."}, "values": {"volume_Å3_per_atom": 26.21, "density_g_per_cm3": 7.66, "formation_energy_eV_per_atom": -0.519, "band_gap_eV": 0.0, "magnetic_order": "none"}, "structure": {"cell": {"a": 4.715}, "sites": [["La", "1a", 0, 0, 0], ["In", "3c", 0, 0.5, 0.5]], "relaxed_in": "vdW-DF-cx", "starting_structure": "a calculated one from the Materials Project", "before_relaxation": {"space_group": "Pm-3m", "cell": {"a": 4.774}, "sites": [["La", "1a", 0, 0, 0], ["In", "3c", 0, 0.5, 0.5]]}}, "notes_on_the_results": {"notes": ["Relaxed LaIn₃: space group Pm-3m, 4 atoms in the primitive cell, 26.21 Å³ per atom, 7.66 g/cm³", "Neighbours: La has 12 In at 3.33 Å [cuboctahedron]. In has 4 La at 3.33 Å and 8 In at 3.33 Å [cuboctahedron].", "Formation energy: −0.519 eV per atom, from double hcp La (space group P6_3/mmc) and tetragonal In (space group I4/mmm).", "Magnetism: no moments survive from a start with parallel spins.", "Band gap (vdW-DF-cx): none, so it is a metal. The density of states at the Fermi level, averaged over about 0.1 eV, is 0.54 per eV per atom."]}, "run_times": {"this_calculation": ["VASP, vdW-DF-cx single point (4 atoms, 54 k-points, spin-polarised, light settings): 28 s on 16 vCPUs (AMD EPYC).", "The learned potential PET-OMat, finite-difference Hessian to precondition DFT's relaxation, 2 runs (4 atoms): 6 to 8 s each on 4 vCPUs (Intel Xeon).", "VASP, vdW-DF-cx relaxation, 2 runs (4 atoms, 3 steps): 50 s (256 k-points) and 2.4 min (11×11×11 k-mesh) on 16 vCPUs (AMD EPYC).", "VASP, vdW-DF-cx single point with band energies (4 atoms, 500 k-points, bands at 72 k-points): 47 s on 16 vCPUs (AMD EPYC).", "Together these used 73 vCPU-minutes."]}}